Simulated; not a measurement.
{"formula": "IrSi3P2", "space_group": "P1", "property": "band gap", "method": {"name": "HSE06, without phonons or spin–orbit coupling, but for the values that name the coupling", "program": "dft", "known_error": "In our tests on nine compounds of Pd, Pt or Ir without moments, none an oxide, fluoride or chloride, HSE06 missed the measured gap by 0.3 eV on average, either way."}, "notes": ["In our tests on eight semiconductors of Ru or Ir, HSE06's gaps were 0.3 eV wider than measured on average, and r²SCAN's were the nearer in six.", "HSE06's band edges were sought on its k-mesh, at points where the ground state's bands lie at or near their edges, and where its own levels pointed to a narrower gap. So a place that symmetry doesn't fix is usually taken from those bands, and is only rough.", "The change that spin–orbit coupling makes to the gap is from HSE06 made self-consistent with it.", "Coordinates of k are in the reciprocal axes of the conventional cell."], "structure": {"cell": {"a": 5.12, "b": 5.512, "c": 7.581, "alpha": 94.83, "beta": 93.4, "gamma": 109.32}, "sites": [["Ir", "1a", 0, 0, 0], ["Ir", "1a", 0.1248, 0.2476, 0.3958], ["Si", "1a", 0.1921, 0.7263, 0.8242], ["Si", "1a", 0.339, 0.998, 0.2262], ["Si", "1a", 0.4796, 0.2811, 0.6398], ["Si", "1a", 0.6946, 0.6108, 0.0847], ["Si", "1a", 0.7762, 0.2468, 0.1703], ["Si", "1a", 0.8132, 0.8711, 0.4942], ["P", "1a", 0.3161, 0.3879, 0.8979], ["P", "1a", 0.4302, 0.6502, 0.3099], ["P", "1a", 0.6303, 0.965, 0.7504], ["P", "1a", 0.9207, 0.5218, 0.5714]], "relaxed_in": "r²SCAN", "starting_structure": "a calculated one from the Alexandria database"}, "values": {"band_gap_eV": 1.08, "gap_type": "indirect", "valence_top_at": "near k = (0.35, −0.64, 0.25)", "conduction_bottom_at": "Γ", "least_direct_gap_eV": 1.64, "least_direct_gap_at": "Γ", "band_gap_with_spin_orbit_eV": 1.08, "least_direct_gap_with_spin_orbit_eV": 1.51}, "ground_state": {"method": "r²SCAN", "program": "dft", "energy_above_hull_meV_per_atom": 84, "band_gap_eV": 0.63, "band_gap_with_spin_orbit_eV": 0.63, "magnetic_order": "none"}, "run_times": {"this_property": ["HSE06 single point with band energies, 2 runs (12 atoms): 11 s (24 k-points, bands at 1 k-point) and 29 s (80 k-points, bands at 12 k-points) on 16 vCPUs (AMD EPYC).", "HSE06+SOC single point with band energies (12 atoms, 24 k-points, bands at 1 k-point): 66 s on 16 vCPUs (AMD EPYC).", "Together these used 28 vCPU-minutes."]}}